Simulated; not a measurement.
{"formula": "LaCo8P5", "space_group": "Pmmn", "property": "relaxed structure and formation energy", "method": {"name": "r²SCAN", "program": "dft", "known_error": "On magnetic metals in our tests, it missed measured formation enthalpies by 0.08 eV per atom and volumes by 2% on average. Its competing phases and elements may have used any of our builds. Put on one zero, their energies agreed within 0.13 meV per atom in nine of ten, but about one magnetic run in fifty ended in another state."}, "notes": ["A learned potential took the relaxation's first steps, and DFT finished it. No distortion of lower symmetry was looked for, except any that an order of spins or orbitals brings, so the crystal may be unstable against one.", "The hull is built from a list of measured and predicted phases of these elements, in the same method. Most of those were relaxed by a learned potential and then loosely by DFT, which in a few left the potential's cell as it was.", "In our tests the cohesive energies of 22 transition metals missed by 0.4 eV per atom on average, and a compound carries its elements' errors in proportion.", "The states at the Fermi level are averaged over about 0.1 eV.", "A label such as Co1 counts that element's sites, in the structure's order.", "The formation energy is relative to double hcp La, ferromagnetic fcc Co (lower in r²SCAN than its usual form) and black P (measured enthalpies usually start from red P or else from white P, which lies higher).", "Our list of phases has no other structure of this formula, so none was compared.", "r²SCAN puts the magnetic metals Cr, Fe and Co too low in energy beside many of their compounds, so one that has been made can seem unstable, most of all where that element is among its competing phases. In our tests, the formation energies of CoSb, Co₂P, Zr₂Co, HfCo₂, FeGe, FeSi and Cr₃Si lay about 0.1 to 0.2 eV per atom above measured ones, but those of Pt's alloys with Cr or Fe (CrPt₃, FePt, FePt₃ and Fe₃Pt) lay about as far below.", "r²SCAN can give a metal moments that are too large, or that the real one lacks, and can choose the wrong order."], "structure": {"origin_choice": 2, "cell": {"a": 3.585, "b": 10.375, "c": 9.219}, "sites": [["La", "2a", 0.25, 0.25, 0.1756], ["Co", "2a", 0.25, 0.25, 0.8437], ["Co", "2b", 0.25, 0.75, 0.5438], ["Co", "4e", 0.25, 0.0064, 0.8901], ["Co", "4e", 0.25, 0.0817, 0.4812], ["Co", "4e", 0.25, 0.6048, 0.3029], ["P", "2a", 0.25, 0.25, 0.6107], ["P", "4e", 0.25, 0.5592, 0.6607], ["P", "4e", 0.25, 0.6306, 0.0672]], "relaxed_in": "r²SCAN", "before_relaxation": {"source": "a measured one from the Crystallography Open Database", "space_group": "Pmmn", "origin_choice": 2, "cell": {"a": 3.596, "b": 10.501, "c": 9.342}, "sites": [["La", "2a", 0.25, 0.25, 0.1762], ["Co", "2a", 0.25, 0.25, 0.847], ["Co", "2b", 0.25, 0.75, 0.5452], ["Co", "4e", 0.25, 0.0049, 0.8897], ["Co", "4e", 0.25, 0.0819, 0.4796], ["Co", "4e", 0.25, 0.6065, 0.3035], ["P", "2a", 0.25, 0.25, 0.6137], ["P", "4e", 0.25, 0.5592, 0.6623], ["P", "4e", 0.25, 0.6317, 0.0662]]}}, "values": {"formation_energy_eV_per_atom": -0.64, "energy_above_hull_meV_per_atom": 13, "cohesive_energy_eV_per_atom": 4.83, "band_gap_eV": 0.0, "states_at_fermi_level_per_eV_per_atom": 0.41, "unenhanced_sommerfeld_coefficient_mJ_per_K2_per_mol_of_atoms": 0.96, "density_g_per_cm3": 7.41, "volume_Å3_per_atom": 12.25, "magnetic_order": "antiferromagnetic", "kind_of_order_is_decided_in_this_method": true, "net_moment_μB_per_formula_unit": 0.0, "dimensions_of_bonding": 3, "is_polar": false, "nearest_neighbours_Å": {"Co–P": 2.12, "La–Co": 3.06}, "neighbours": {"La": "9 Co at 3.06 to 3.31 Å, 8 P (4 at 3.07 and 4 at 3.12 Å) and 2 La at 3.59 Å [distorted LaP₈ cube; 3 more P at 4.01 to 4.07 Å]", "Co1": "5 P (1 at 2.15 and 4 at 2.33 Å), 6 Co (2 at 2.56 and 4 at 2.70 Å) and 1 La at 3.06 Å", "Co2": "4 P (2 at 2.25 and 2 at 2.29 Å), 6 Co (4 at 2.51 and 2 at 2.68 Å) and 2 La at 3.15 Å [CoP₄ tetrahedron, angles 103 to 123°]", "Co3": "4 P (1 at 2.16, 1 at 2.22 and 2 at 2.24 Å), 5 Co (1 at 2.56, 2 at 2.71 and 2 at 2.72 Å) and 2 La at 3.26 Å [CoP₄ tetrahedron, angles 104 to 121°]", "Co4": "4 P (1 at 2.12, 1 at 2.21 and 2 at 2.23 Å), 7 Co at 2.49 to 2.69 Å and 1 La at 3.31 Å [CoP₄ tetrahedron, angles 97 to 115°]", "Co5": "5 P (1 at 2.19, 2 at 2.47 and 2 at 2.49 Å) and 8 Co at 2.54 to 2.72 Å", "P1": "9 Co at 2.12 to 2.47 Å", "P2": "7 Co at 2.21 to 2.49 Å and 2 La at 3.07 Å", "P3": "6 Co at 2.16 to 2.33 Å, 1 P at 2.48 Å and 2 La at 3.12 Å"}, "lowest_mixture_of_other_formulas": [{"formula": "Co2P", "space_group": "Fm-3m", "share_of_atoms": 0.643, "formation_energy_eV_per_atom": -0.455, "structure_is_by_analogy": true}, {"formula": "LaCo2P2", "space_group": "I4/mmm", "share_of_atoms": 0.357, "formation_energy_eV_per_atom": -1.01, "structure_is_from": "the Materials Project"}], "energy_above_that_mixture_meV_per_atom": 13}, "measured": ["Measured at an unlisted temperature: a = 3.596 Å, b = 10.501 Å and c = 9.342 Å (Meisen and Jeitschko, Zeitschrift für Kristallographie 167, 135, 1984; COD 8104505). The relaxed volume is 2.8% smaller. In the measured cell, the relaxed fractional coordinates put every atom within 0.04 Å of its measured place.", "Measured: volume 12.60 Å³/atom (diffraction)."], "notes_on_the_results": {"notes": ["Through its 8 P, La shares faces with 2 La and 1 Co, edges with 14 Co, and corners with 20 Co. Through its 4 to 5 P, each Co shares a face with 0 to 1 La, edges with 1 to 3 La and 5 to 11 Co, and corners with 0 to 4 La and 11 to 16 Co (Co–P–Co 103 to 149°).", "The Co₂P in the mixture lies 50 meV per atom below a measured form, which is in space group Pnma (COD 9009202).", "The relaxed crystal is itself among the listed phases, one from the Materials Project, and the Materials Project or the COD lists a sample in its space group."]}, "run_times": {"relaxation_and_ground_state": ["The learned potential PET-OMat, first guess at the structure, which DFT may not use (28 atoms): 10 s on 4 vCPUs (AMD EPYC).", "r²SCAN single point (28 atoms, 32 k-points, spin-polarised): 40 s on 4 vCPUs (AMD EPYC).", "r²SCAN single point, 15 runs: from 14 s (28 atoms, 144 k-points, light settings) to 1.9 min (56 atoms, 132 k-points, spin-polarised) on 16 vCPUs (AMD EPYC), summing to 16 min.", "r²SCAN relaxation, 3 runs (spin-polarised): from 64 s (28 atoms, 108 k-points, 6 steps) to 2.3 min (56 atoms, 54 k-points, 5 steps) on 16 vCPUs (AMD EPYC), summing to 5.5 min.", "r²SCAN single point, 33 runs (spin-polarised, light settings): from 2.7 min (28 atoms, 144 k-points) to 42 min (56 atoms, 72 k-points) on 32 vCPUs, summing to 5.5 h.", "r²SCAN single point, 24 runs (spin-polarised, light settings): from 2.0 min to 13 min (both of those: 28 atoms, 144 k-points) on 16 vCPUs (AMD EPYC), summing to 1.9 h.", "r²SCAN single point, with its SCF unconverged, 21 runs (spin-polarised, light settings): from 4.1 min (28 atoms, 144 k-points) to 19 min (56 atoms, 72 k-points) on 16 vCPUs (AMD EPYC), summing to 3.1 h.", "r²SCAN single point with band energies (56 atoms, 132 k-points, bands at 100 k-points, spin-polarised): 5.9 min on 16 vCPUs (AMD EPYC).", "Together these used 262 vCPU-hours."]}}